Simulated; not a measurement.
{"formula": "Na2SrZn2S4", "space_group": "C2/m", "property": "electric field gradients and quadrupole couplings", "method": {"name": "r²SCAN", "program": "dft", "known_error": "In our tests on 74 crystals, 83 quadrupole couplings of various elements lay typically 10% from the measured ones, and within 25% four times in five, though small ones can be far off."}, "notes": ["The gradients are for atoms at rest. Vzz is the tensor's principal value of largest size. A coupling is the size of eQVzz/h, for the isotope's tabulated quadrupole moment Q (Stone, IAEA, INDC(NDS)-0833, 2021). A site's number counts its element's sites in the structure's order.", "The remaining notes are on the crystal's structure and ground state.", "The gap in r²SCAN is typically 20 to 30% too narrow, by our tests."], "values": {"sites": {"Na": {"Vzz_1e21_V_per_m2": 1.09, "asymmetry": 0.11, "Vzz_axis": "towards a neighbouring S", "isotope": "23Na", "quadrupole_coupling_size_MHz": 2.74, "highest_NQR_line_MHz": 1.37}, "Sr": {"Vzz_1e21_V_per_m2": 5.79, "asymmetry": 0.53, "isotope": "87Sr", "quadrupole_coupling_size_MHz": 42.7, "highest_NQR_line_MHz": 6.96}, "Zn": {"Vzz_1e21_V_per_m2": -5.26, "asymmetry": 0.03, "isotope": "67Zn", "quadrupole_coupling_size_MHz": 15.5, "highest_NQR_line_MHz": 4.66}, "S1": {"Vzz_1e21_V_per_m2": -3.95, "asymmetry": 0.77, "isotope": "33S", "quadrupole_coupling_size_MHz": 6.62, "highest_NQR_line_MHz": 3.63}, "S2": {"Vzz_1e21_V_per_m2": 8.46, "asymmetry": 0.28, "isotope": "33S", "quadrupole_coupling_size_MHz": 14.2, "highest_NQR_line_MHz": 7.19}}}, "structure": {"cell": {"a": 13.469, "b": 4.006, "c": 10.335, "beta": 130.65}, "sites": [["Na", "4i", 0.1664, 0, 0.7858], ["Sr", "2a", 0, 0, 0], ["Zn", "4i", 0.3507, 0, 0.6431], ["S", "4i", 0.2573, 0, 0.356], ["S", "4i", 0.4296, 0, 0.1345]], "relaxed_in": "r²SCAN", "starting_structure": "a calculated one from the Alexandria database"}, "ground_state": {"method": "r²SCAN", "program": "dft", "energy_above_hull_meV_per_atom": 45, "magnetic_order": "none"}, "run_times": {"this_property": ["r²SCAN single point with electric field gradients (9 atoms, 180 k-points): 22 s on 4 vCPUs (Intel Xeon)."]}}